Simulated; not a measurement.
{"formula": "La2CuZnO6", "space_group": "R-3", "property": "electric field gradients and quadrupole couplings", "method": {"name": "r²SCAN", "program": "dft", "known_error": "In our tests on 74 crystals, none a known magnet or with a U, 83 quadrupole couplings lay typically 10% from the measured ones, but small ones can be far off, and in four salts with nearly degenerate d orbitals Fe's Mössbauer splittings were mostly 1.6 to 3 times too large."}, "notes": ["The gradients are for atoms at rest. Vzz is the tensor's principal value of largest size. A coupling is the size of eQVzz/h, for the isotope's tabulated quadrupole moment Q (Stone, IAEA, INDC(NDS)-0833, 2021).", "The gradients are those of the magnetic state, whose order, uneven filling of the orbitals or slight distortion can give a site a gradient or an asymmetry that the structure's symmetry forbids. Where it makes a site's atoms differ, the largest is given. An NQR line leaves out the hyperfine field of that order, which would split it.", "The remaining notes are on the crystal's structure and ground state.", "Without a U, r²SCAN can turn an insulating oxide or halide with moments into a metal.", "r²SCAN can give a metal moments that are too large, or that the real one lacks, and can choose the wrong order."], "caution": "Some of these results are doubtful; see the notes after them.", "values": {"sites": {"La": {"Vzz_1e21_V_per_m2": 6.52, "asymmetry": 0.0, "isotope": "139La", "quadrupole_coupling_size_MHz": 32.5, "highest_NQR_line_MHz": 6.95}, "Cu": {"Vzz_1e21_V_per_m2": -0.22, "asymmetry": 0.0, "Vzz_axis": "along c", "isotope": "63Cu", "quadrupole_coupling_size_MHz": 1.18, "highest_NQR_line_MHz": 0.588}, "Zn": {"Vzz_1e21_V_per_m2": 0.69, "asymmetry": 0.0, "isotope": "67Zn", "quadrupole_coupling_size_MHz": 2.03, "highest_NQR_line_MHz": 0.609}, "O": {"Vzz_1e21_V_per_m2": 11.4, "asymmetry": 0.06, "isotope": "17O", "quadrupole_coupling_size_MHz": 7.03, "highest_NQR_line_MHz": 2.11}}}, "structure": {"cell": {"a": 5.542, "c": 13.214}, "sites": [["La", "6c", 0, 0, 0.2493], ["Cu", "3a", 0, 0, 0], ["Zn", "3b", 0, 0, 0.5], ["O", "18f", 0.0086, 0.4453, 0.7491]], "relaxed_in": "r²SCAN", "starting_structure": "a calculated one from the Alexandria database"}, "ground_state": {"method": "r²SCAN", "program": "dft", "energy_above_hull_meV_per_atom": 46, "magnetic_order": "ferromagnetic"}, "notes_on_the_results": {"notes": ["By Löwdin's projections, Cu's d orbitals hold 9.01 electrons, and dxy + dx²−y² − (dxz + dyz)/2 − dz² is −0.02, with z along the axis of Vzz. These counts move charge from anions to cations, so they compare only between sites with like neighbours, and to about 0.03 electron. A positive imbalance makes Vzz more positive, but uneven p orbitals, which aren't counted, often outweigh it.", "At La, Zn and O, a coarser mesh of k-points may change the gradient by up to a quarter, or by 0.04 × 10²¹ V/m² where it is small.", "The remaining notes are on the crystal's structure and ground state.", "The Cu ions lie on a symmetry axis and, by a rough count from the net moment, may have their d level partly filled, and no run started from a Jahn–Teller distortion that alternates from ion to ion. So r²SCAN could have missed a gap that needs such a distortion, or an order of the orbitals or charges."]}, "run_times": {"this_property": ["r²SCAN single point with electric field gradients, 2 runs (10 atoms, spin-polarised): 75 s (15×15×15 k-mesh) and 82 s (12×12×12 k-mesh) on 16 vCPUs.", "r²SCAN single point (10 atoms, 1,024 k-points, spin-polarised): 30 s on 16 vCPUs (AMD EPYC).", "Together these used 50 vCPU-minutes."]}}